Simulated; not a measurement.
{"formula": "Mn5SnO8", "space_group": "C2", "property": "altermagnetism and spin splitting", "method": {"name": "r²SCAN+U (U = 1.7 eV on Mn)", "program": "dft", "known_error": "Its classing of a given order agreed with a second analysis for all 137 antiferromagnets in our tests, so it is as sure as the calculated order and structure."}, "notes": ["The values leave out spin–orbit coupling.", "The remaining notes are on the crystal's structure and ground state.", "In our tests on oxides, the gap in r²SCAN with a U missed measured ones by 0.5 eV on average, and was about as often too wide as too narrow.", "r²SCAN+U can choose the wrong magnetic order, or give one to a crystal that really has none."], "caution": "The crystal's structure or ground state is in some doubt; see the notes after the results.", "values": {"is_altermagnet": false, "largest_spin_moment_within_a_sphere_μB": 4.13}, "structure": {"cell": {"a": 8.49, "b": 8.601, "c": 6.148, "beta": 132.31}, "sites": [["Mn", "2a", 0, 0, 0], ["Mn", "4c", 0.006, 0.3819, 0.7483], ["Mn", "4c", 0.2412, 0.1397, 0.7362], ["Sn", "2b", 0, 0.7748, 0.5], ["O", "4c", 0.0233, 0.1358, 0.7513], ["O", "4c", 0.0235, 0.6337, 0.2652], ["O", "4c", 0.2402, 0.4064, 0.2339], ["O", "4c", 0.2398, 0.3595, 0.7238]], "relaxed_in": "r²SCAN+U (U = 1.7 eV on Mn)", "starting_structure": "a calculated one from the Materials Project"}, "ground_state": {"method": "r²SCAN+U", "program": "dft", "energy_above_hull_meV_per_atom": 81, "magnetic_order": "antiferromagnetic"}, "notes_on_the_results": {"notes": ["In the calculated order, spins are opposed in all of the Mn2–Mn3 pairs at 2.92 Å and in all of the Mn2–Mn2 pairs at 2.99 Å. An element's sites are numbered as they come in the structure. The real crystal's pattern can be another.", "It isn't an altermagnet, since a translation takes one spin's atoms to the other's, which makes the two spins' bands the same at every k-point. None of the orders that were searched is one.", "The remaining notes are on the crystal's structure and ground state.", "Another structure of this formula, one built by analogy in space group R-3m, lies 45 meV per atom below the crystal."]}}